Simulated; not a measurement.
{"formula": "RbK2PaS4", "space_group": "P2/m", "property": "refractive index and optical absorption", "method": {"name": "r²SCAN+rVV10 by independent particles, moved to HSE06's gap, without excitons, local fields, phonons or spin–orbit coupling", "program": "dft", "known_error": "In our tests on 54 crystals with direct gaps over 1.2 eV, it missed the refractive index measured below the gap by 3% on average, while Abbe numbers were about a quarter too high, and absorption near the edge was often only half the measured."}, "notes": ["If p, d or f levels of Pa form a band edge, spin–orbit coupling mixes them, which can brighten a weak or forbidden transition, though not one that parity forbids, and can shrink the spread between polarisations. r²SCAN+rVV10 misplaces the f levels of Pa, so the transitions from or to them are unreliable.", "The onsets share the error of HSE06's gap. In our three tests on gaps that end in an empty f level, HSE06 without spin–orbit coupling lay 0 to 1.1 eV above the measured optical gap.", "Coordinates of k are in the reciprocal axes of the conventional cell.", "The remaining notes are on the crystal's structure and ground state.", "Few compounds of Pa have been made, so a missing competing phase is likelier than usual.", "The gap in r²SCAN+rVV10 is typically 20 to 30% too narrow, by our tests.", "With spin–orbit coupling a gap in r²SCAN+rVV10 is usually too narrow, so it needn't be nearer the real one than the gap without."], "caution": "Some of these results are doubtful; see the notes after them.", "values": {"refractive_index_at_long_wavelengths": 2.07, "electronic_permittivity": 4.27, "refractive_index_at_589_nm": 2.17, "refractive_index_at_589_nm_by_polarisation": {"at 54° from a": 2.03, "along b": 2.21, "at 34° from c": 2.27}, "birefringence_at_long_wavelengths": 0.199, "birefringence_at_589_nm": 0.241, "abbe_number": 12, "onset_of_direct_absorption_at_1_per_μm_eV": 3.1, "onset_above_band_gap_eV": 0.36, "onset_of_direct_absorption_at_10_per_μm_eV": 3.49, "direct_absorption_at_589_nm_per_μm": 0, "efficiency_of_an_ideal_solar_cell_0.5_μm_thick_by_direct_absorption_percent": 3.1}, "structure": {"cell": {"a": 7.571, "b": 4.209, "c": 7.849, "beta": 109.72}, "sites": [["Rb", "1a", 0, 0, 0], ["K", "1e", 0.5, 0.5, 0], ["K", "1g", 0.5, 0, 0.5], ["Pa", "1f", 0, 0.5, 0.5], ["S", "2m", 0.2063, 0, 0.7003], ["S", "2n", 0.2079, 0.5, 0.305]], "relaxed_in": "r²SCAN+rVV10", "starting_structure": "a calculated one from the Alexandria database"}, "ground_state": {"method": "r²SCAN+rVV10", "program": "dft", "energy_above_hull_meV_per_atom": 54, "magnetic_order": "none"}, "notes_on_the_results": {"notes": ["Every transition is moved up by 1.09 eV, which makes the least direct gap 2.95 eV, as in HSE06. The band gap in HSE06 is 2.74 eV, and without phonons nothing is absorbed between the two.", "The transition across r²SCAN+rVV10's least direct gap, at the zone-boundary point k = (0.5, 0, −0.5), is forbidden or nearly so: its Kane energy 2|p|²/m is under 0.01 eV. The first transition at that point whose mean Kane energy is 1 eV or more lies 1.99 eV higher.", "Some polarisation reaches 1 per μm at 3.07 eV, and at 3.47 eV all of them do, a spread of 0.40 eV. The first polarisation lies along b and the last at 54° from a, 90° apart.", "Up to 10 eV, the mean ε₂, smoothed by 0.1 eV, has peaks of 4.4 at 4.3 eV, 2.9 at 4.8 eV, 6.7 at 6.0 eV and 3.9 at 7.4 eV.", "Sunlight (AM1.5G) offers 3.6 mA/cm² above the band gap of 2.74 eV, of which a film 500 nm thick on a mirror, with no reflection at its front, absorbs 1.4 by direct transitions. With only the radiative loss of a perfect absorber with that gap, a film's efficiency would be 3.1%.", "Spin–orbit coupling, which is left out, narrows the least direct gap by 0.21 eV, and may move the onsets by as much. The Abbe number would be lower, with the edge so near to blue light."]}, "run_times": {"this_property": ["HSE06 single point with band energies (8 atoms, 48 k-points, bands at 5 k-points): 45 s on 16 vCPUs (AMD EPYC).", "r²SCAN+rVV10 single point with independent-particle optics (8 atoms, 80 k-points, 86 bands, k·p interpolation between the k-points): 64 s on 4 vCPUs (Intel Xeon).", "r²SCAN+rVV10 single point with independent-particle optics (8 atoms, 80 k-points, 1 k-point for the optics, 28 empty bands): 37 s on 4 vCPUs (Intel Xeon).", "Together these used 19 vCPU-minutes."]}}